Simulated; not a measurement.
{"formula": "Sr2InGe", "space_group": "Amm2", "property": "relaxed structure and formation energy", "method": {"name": "r²SCAN", "program": "dft", "known_error": "On alloys and other crystals with few anions or none in our tests, it missed measured formation enthalpies by 0.05 eV per atom and volumes by 1.5% on average. Its competing phases and elements may have used any of our builds. Put on one zero, their energies agreed within 0.13 meV per atom in nine of ten, but about one magnetic run in fifty ended in another state."}, "notes": ["A learned potential took the relaxation's first steps, and DFT finished it. No distortion of lower symmetry was looked for, except any that an order of spins or orbitals brings, so the crystal may be unstable against one.", "The hull is built from a list of measured and predicted phases of these elements, in the same method. Most of those were relaxed by a learned potential and then loosely by DFT, which in a few left the potential's cell as it was.", "The states at the Fermi level are averaged over about 0.1 eV.", "A label such as Sr1 counts that element's sites, in the structure's order.", "The formation energy is relative to fcc Sr (ferromagnetic in r²SCAN, unlike the real metal; the moments lower that metal by about 8 meV per Sr atom), tetragonal In and diamond Ge."], "values": {"formation_energy_eV_per_atom": -0.654, "energy_above_hull_meV_per_atom": 3, "cohesive_energy_eV_per_atom": 3.12, "band_gap_eV": 0.0, "states_at_fermi_level_per_eV_per_atom": 0.28, "unenhanced_sommerfeld_coefficient_mJ_per_K2_per_mol_of_atoms": 0.66, "density_g_per_cm3": 4.64, "volume_Å3_per_atom": 32.48, "magnetic_order": "none", "dimensions_of_bonding": 3, "is_polar": true, "nearest_neighbours_Å": {"In–Ge": 2.81, "Sr–Ge": 3.38, "Sr–In": 3.41}, "neighbours": {"Sr1": "4 Ge at 3.38 Å, 3 In (2 at 3.44 and 1 at 3.56 Å) and 6 Sr (2 at 4.05 and 4 at 4.22 Å)", "Sr2": "4 In at 3.41 Å, 3 Ge (1 at 3.42 and 2 at 3.55 Å) and 6 Sr (2 at 4.05 and 4 at 4.22 Å)", "In": "2 Ge at 2.81 Å (106° apart) and 7 Sr (4 at 3.41, 2 at 3.44 and 1 at 3.56 Å)", "Ge": "2 In at 2.81 Å (106° apart) and 7 Sr (4 at 3.38, 1 at 3.42 and 2 at 3.55 Å)"}, "lowest_mixture_of_other_formulas": [{"formula": "Sr2Ge", "space_group": "Pnma", "share_of_atoms": 0.375, "formation_energy_eV_per_atom": -0.649, "structure_is_from": "the Materials Project"}, {"formula": "SrIn2", "space_group": "P6_3/mmc", "share_of_atoms": 0.375, "formation_energy_eV_per_atom": -0.621, "structure_is_from": "the Materials Project"}, {"formula": "SrGe", "space_group": "Cmcm", "share_of_atoms": 0.25, "formation_energy_eV_per_atom": -0.721, "structure_is_from": "the Materials Project"}], "energy_above_that_mixture_meV_per_atom": 3}, "structure": {"cell": {"a": 4.475, "b": 4.819, "c": 12.047}, "sites": [["Sr", "2a", 0, 0, 0], ["Sr", "2b", 0.5, 0, 0.28], ["In", "2a", 0, 0, 0.7042], ["Ge", "2b", 0.5, 0, 0.5635]], "relaxed_in": "r²SCAN", "before_relaxation": {"source": "a guess, made by putting other elements into a known structure and scaling its cell", "space_group": "Amm2", "cell": {"a": 4.321, "b": 4.925, "c": 12.376}, "sites": [["Sr", "2a", 0, 0, 0], ["Sr", "2b", 0.5, 0, 0.282], ["In", "2a", 0, 0, 0.6998], ["Ge", "2b", 0.5, 0, 0.5782]]}}, "notes_on_the_results": {"notes": ["Another structure of this formula, one from Alexandria in space group P2_1/m, lies 12 meV per atom above the crystal.", "No moments survive from a start with parallel spins."]}, "run_times": {"relaxation_and_ground_state": ["The learned potential PET-MAD, first guess at the structure, which DFT may not use (4 atoms): 9 s on 4 vCPUs (AMD EPYC).", "r²SCAN single point, 3 runs (4 atoms): from 7 s (240 k-points, light settings) to 13 s (240 k-points, spin-polarised, light settings) on 4 vCPUs (AMD EPYC), summing to 30 s.", "r²SCAN relaxation (4 atoms, 336 k-points, 5 steps): 19 s on 4 vCPUs (AMD EPYC).", "r²SCAN relaxation (4 atoms, 1,600 k-points, 5 steps): 23 s on 16 vCPUs (AMD EPYC).", "r²SCAN single point with band energies (4 atoms, 320 k-points, bands at 268 k-points): 23 s on 4 vCPUs (AMD EPYC).", "Together these used 12 vCPU-minutes."]}}